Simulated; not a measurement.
{"formula": "ZrV2Al5", "space_group": "I4/mmm", "property": "optical response and colour of a metal", "method": {"name": "r²SCAN", "program": "dft", "known_error": "In our tests on 21 metals, its reflectance near 633 nm missed the measured one by 4 percentage points in the median, but by 19 to 28 in copper, TiN and AuAl₂, and in an earlier test by 38 in VN."}, "notes": ["The spectrum is that of independent particles, without local fields or spin–orbit coupling. The free electrons' damping isn't calculated, but taken as 0.1 eV. The transitions between bands are smeared by 0.1 eV, and their lifetimes, which would smooth peaks and dips, are left out.", "A reflectance is a flat surface's at normal incidence, and the colour is that of its mirror reflection in daylight. They and ε are means over polarisations. The film is free-standing and has that mean ε, and the sunlight is AM1.5G. The sphere is far smaller than the wavelength, and a value for a range is a mean over photon energy.", "These are the figures of the magnetic order that is given, and can change much with that order. The plasma energy and colour can be far off if the moments are false.", "The lowest plasmon is taken as the first energy at which ε₁ rises through zero with an ε₂ under 2, or under 5 if that zero is sharp. The strongest peak of energy loss can lie far higher. Over 8 eV ε₁ often grazes zero, so the plasmon can be many eV wide, and another zero could have counted. Its energy hasn't been tested against measurement."], "caution": "The crystal's structure or ground state is in some doubt; see the notes after the results.", "values": {"unscreened_plasma_energy_of_free_electrons_eV": 3.0, "least_unscreened_plasma_energy_over_polarisations_eV": 2.2, "polarisation_of_plasmon_and_onset": "across c", "lowest_plasmon_eV": 17.04, "interband_onset_eV": null, "reflectance_percent": {"450 nm": 51, "550 nm": 53, "633 nm": 54, "650 nm": 54}, "permittivity_at_633_nm": {"ε1": 3.1, "ε2": 23}, "interband_ε2": {"0.5 eV": 67, "0.75 eV": 48, "1 eV": 29, "1.25 eV": 24, "1.5 eV": 25, "2 eV": 22, "3 eV": 18, "5 eV": 13}, "colour_CIELAB": {"L*": 78, "a*": 0, "b*": 2, "C*": 2}, "sunlight_absorbed_by_an_opaque_piece_percent": 44, "daylight_through_a_10_nm_film_percent": 21, "width_of_hyperbolic_range_eV": 0.0, "absorption_of_a_small_sphere_in_water_um2_per_um3": {"400 to 700 nm": 13, "700 to 1350 nm": 5.2}, "mean_interband_ε2_from_800_to_2500_nm": 36}, "structure": {"cell": {"a": 3.931, "c": 16.265}, "sites": [["Zr", "2a", 0, 0, 0], ["V", "4e", 0, 0, 0.2458], ["Al", "2b", 0, 0, 0.5], ["Al", "8g", 0, 0.5, 0.1336]], "relaxed_in": "r²SCAN", "starting_structure": "a calculated one from the Alexandria database"}, "ground_state": {"method": "r²SCAN", "program": "dft", "energy_above_hull_meV_per_atom": 51, "magnetic_order": "antiferromagnetic"}, "notes_on_the_results": {"notes": ["The free electrons' plasma energy is 3.00 eV (3.3 across c and 2.2 along c). The plasmon is given for light polarised across c, where the crystal conducts best. That polarisation's ε₁ first rises through zero at 1.23 eV, but with an ε₂ of 22 that is too damped to count as a plasmon. The lowest zero that is sharp, or has little loss, is the plasmon at 17.04 eV.", "For light polarised across c, the ε₂ of the transitions between bands is already over 1 at 0.3 eV, the lowest energy that is looked at, so no onset is given. A clear window, in which it stays under 1 just above the plasmon, is looked for only where the plasmon lies under 5 eV.", "At 633 nm, depending on the polarisation, it reflects 52% across c and 57% along c, a contrast of 5 points.", "The absorption of a small sphere of it in water has no strong, clear peak between 0.5 and 5 eV, but rises to 42 μm² per μm³ by 5 eV. The sphere's plasmon needs ε₁ near −3.5 and a small ε₂.", "From 4.02 eV to 4.99 eV, ε₁ is negative for one polarisation and positive for another, and that is the widest of several such stretches. But to count as hyperbolic it has to be larger in size than ε₂ in both, and no such range is 0.05 eV wide. Within that stretch it comes nearest at 4.58 eV, where ε is 2.4 + 13i across c and −2.4 + 12i along c.", "The remaining notes are on the crystal's structure and ground state.", "Only some starts reach its moments, and DFT often gives such a metal moments that the real one lacks, so this one's may not be real."]}, "run_times": {"this_property": ["r²SCAN single point with independent-particle optics (8 atoms, 784 k-points, 392-point k-mesh for the optics, 81 bands, k·p interpolation between the k-points, spin-polarised): 1.9 min on 4 vCPUs (AMD EPYC)."]}}